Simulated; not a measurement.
{"formula": "Li2CeSe2S", "space_group": "Cmmm", "property": "band gap", "method": {"name": "HSE06, without phonons or spin–orbit coupling, but for the values that name the coupling", "program": "dft", "known_error": "In our three tests on gaps that end in an empty f level, HSE06 without spin–orbit coupling lay 0 to 1.1 eV above the measured optical gap."}, "notes": ["HSE06's band edges were sought on its k-mesh, at points where the ground state's bands lie at or near their edges, and where its own levels pointed to a narrower gap. So a place that symmetry doesn't fix is usually taken from those bands, and is only rough.", "The change that spin–orbit coupling makes to the gap is from HSE06 made self-consistent with it.", "Coordinates of k are in the reciprocal axes of the conventional cell.", "The remaining notes are on the crystal's structure and ground state.", "r²SCAN leaves the 4f electron of trivalent Ce at the Fermi level, which can make an insulator a metal. A partly filled 4f shell has several states in r²SCAN, and a calculation can end in one that is up to 0.1 eV per atom above the lowest."], "caution": "The crystal's structure or ground state is in some doubt; see the notes after the results.", "values": {"band_gap_eV": 1.53, "gap_type": "indirect", "valence_top_at": "near k = (0.55, 0, 0)", "conduction_bottom_at": "zone-boundary point k = (0.5, 0.5, 0.5)", "least_direct_gap_eV": 1.7, "least_direct_gap_at": "near k = (0.44, 0, 0.5)", "band_gap_with_spin_orbit_eV": 1.42, "least_direct_gap_with_spin_orbit_eV": 1.58}, "structure": {"cell": {"a": 5.507, "b": 12.441, "c": 4.188}, "sites": [["Li", "4i", 0, 0.1313, 0], ["Ce", "2c", 0.5, 0, 0.5], ["Se", "4i", 0, 0.348, 0], ["S", "2d", 0, 0, 0.5]], "relaxed_in": "r²SCAN", "starting_structure": "a calculated one, made by putting other elements into a structure from the Materials Project or the Crystallography Open Database and relaxing it with the learned potential PET-OMat"}, "ground_state": {"method": "r²SCAN", "program": "dft", "energy_above_hull_meV_per_atom": 53, "band_gap_eV": 0.86, "magnetic_order": "none"}, "notes_on_the_results": {"notes": ["The remaining notes are on the crystal's structure and ground state.", "Its Ce comes out tetravalent, with no moment, which is doubtful in a compound without N, O, F or Cl: in our tests Ce was trivalent in all 30 such compounds that had a gap and a measured structure, though most of their formulas ask for that. So the real crystal, if it exists, may have moments on Ce, and then a narrower gap or none, whatever the method's usual error."]}, "run_times": {"this_property": ["HSE06 single point with band energies (6 atoms, 175 k-points, bands at 9 k-points): 3.2 min on 16 vCPUs (Intel Xeon).", "r²SCAN+SOC single point with band energies (6 atoms, 80 k-points, with a search for the band edges over many further k-points): 8 s on 16 vCPUs (Intel Xeon).", "HSE06+SOC single point with band energies (6 atoms, 175 k-points, bands at 4 k-points): 13 min on 16 vCPUs (Intel Xeon).", "Together these used 4.2 vCPU-hours."]}}